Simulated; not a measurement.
{"formula": "BaCaAg4", "space_group": "P6/mmm", "property": "phonon-limited electrical resistivity", "method": {"name": "Harmonic phonons and their coupling to the electrons by linear response in r²SCAN, without spin–orbit coupling, and then the Boltzmann equation, whose result our own script scales to the converged plasma energy", "program": "dft", "known_error": "In our tests it gave 0.35 to 1.6 times the measured resistivities of 37 compounds, and typically 0.85 times."}, "notes": ["Ba and Ca are ordered here on sites with like surroundings, over which a real sample may mix them at random. The resistivity is the ordered model's. Scattering by disorder is left out, and can far outweigh the phonons', so the disordered alloy's may be many times higher.", "The mesh of phonons stands for a supercell 14 Å wide. The electrons' smearing of 0.4 eV, with which the phonons were calculated, can hide a weak charge-density wave. For the sums over the Fermi surface, the phonons and their coupling were interpolated onto a much denser mesh.", "The resistivity that is given without an axis is the inverse of the conductivity's mean over directions, the mean free path is a mean too, and the plasma energy a root mean square.", "In our tests on 20 superconductors, λ in r²SCAN was typically 1.5 times the value inferred from experiment."], "caution": "Some of these results are doubtful; see the notes after them.", "values": {"resistivity_300K_microohm_cm": 14, "resistivity_by_axis_300K_microohm_cm": {"a": 11, "c": 32}, "resistivity_rise_300K_percent_per_K": 0.34, "resistivity_77K_microohm_cm": 3.1, "resistivity_of_8nm_wire_along_best_of_three_axes_300K_microohm_cm": 24, "current_weighted_mean_free_path_300K_nm": 16, "drude_lifetime_300K_fs": 20, "electronic_thermal_conductivity_by_wiedemann_franz_300K_W_per_m_K": 53, "plasma_energy_eV": 4.3, "plasma_energy_by_axis_eV": {"a": 4.8, "c": 3.1}, "root_mean_square_fermi_speed_1e6_m_per_s": 0.77, "states_of_both_spins_at_fermi_level_per_eV_per_atom": 0.31, "electron_phonon_coupling_lambda": 0.22, "transport_electron_phonon_coupling": 0.21, "phonon_energy_below_which_half_of_the_transport_coupling_lies_meV": 6.7, "phonon_energy_below_which_half_of_the_resistivity_at_77K_lies_meV": 6.6}, "structure": {"cell": {"a": 4.808, "c": 7.921}, "sites": [["Ba", "1a", 0, 0, 0], ["Ca", "1b", 0, 0, 0.5], ["Ag", "4h", "1/3", "2/3", 0.3006]], "relaxed_in": "r²SCAN", "starting_structure": "a calculated one from the Alexandria database"}, "ground_state": {"method": "r²SCAN", "program": "dft", "energy_above_hull_meV_per_atom": 0, "magnetic_order": "none"}, "notes_on_the_results": {"notes": ["In μΩ cm, the resistivity is 1207 times the transport coupling, λ_tr, over the square of the plasma energy in eV, times 0.99 for how fully 300 K excites the phonons, and times 0.98 for the rest: the current favours the states that scatter least, and the bands change within kT of the Fermi level. The rise with temperature and the value at 77 K are by Ziman's formula, which at 77 K lay 10 to 80% above the full Boltzmann equation in our tests.", "The wire is a square one along a, the best of three directions at right angles, whose walls scatter every electron diffusely. Wires in other directions may differ: in our two tests on cubic metals, they gave up to 7% more in NiAl, and about twice as much in ReO₃.", "The mean free path isn't scaled to the converged plasma energy, and its convergence with the mesh for the Fermi surface wasn't checked. With an eighth of the points on the mesh for the Fermi surface, the resistivity comes out 2% lower, and the wire's differs by 1%. The full mesh's density of states is within 3% of the converged one. The phonons' own mesh wasn't refined. At q = (0.5, 0, 0) and q = (0.5, 0, 0.5) in the reciprocal axes of the cell that is given, where a distortion would double the primitive cell, the phonons are merely interpolated, so an instability there could be missed."]}, "run_times": {"this_property": ["r²SCAN single point, 2 runs (6 atoms): 5 s (75 k-points) and 9 s (700 k-points) on 4 vCPUs (AMD EPYC).", "r²SCAN relaxation (6 atoms, 320 k-points, 5 steps): 12 s on 4 vCPUs (Intel Xeon).", "r²SCAN relaxation (6 atoms, 700 k-points, 4 steps): 23 s on 16 vCPUs (Intel Xeon).", "r²SCAN DFPT electron–phonon coupling with its ground state, Boltzmann resistivity and Eliashberg equations (6 atoms, 144 k-points, 18-point q-mesh, 3,888-point fine k- and q-mesh): 8.8 min on 16 vCPUs (Intel Xeon).", "Together these used 2.5 vCPU-hours."]}}